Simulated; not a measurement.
{"formula": "BaCa2Sb2", "space_group": "P-3m1", "property": "surface energy and band edges", "of": {"face": "(1 0 -1 0)", "termination": "half a plane of Ba, with CaSb at 1.49 Å beneath it as cut"}, "method": {"name": "r²SCAN+rVV10 on a slab, with HSE06 for the band edges that are marked so", "program": "dft", "known_error": "In our tests on ten faces, ionisation energies were on average 0.4 eV off in HSE06 and 0.8 in r²SCAN, and up to 1.1 and 1.7 too low (MgO), and seven faces' affinities 0.3 and 0.4 eV off on average, and up to 0.9 and 1.2; the surface energy is untested."}, "notes": ["The cut leaves half of one plane on each side, and a face that ends in a whole plane can have very different values.", "The cut breaks 7.0 Ba–Sb (3.64 Å) and 4.7 Ca–Sb (3.13 Å) bonds per nm², besides 7.0 Ba–Ca (4.24 Å) and 2.3 Ca–Ca (3.76 Å) contacts, for the two new faces together.", "The slab is bare and stoichiometric. A learned potential (PET-OMat) chose its cut and starting positions, from which r²SCAN+rVV10 relaxed it, with its middle held. A reconstruction may have been missed.", "The values leave out spin–orbit coupling.", "The remaining notes are on the crystal's structure and ground state.", "The gap in r²SCAN+rVV10 is typically 20 to 30% too narrow, by our tests."], "structure": {"cell": {"a": 5.167, "c": 8.324}, "sites": [["Ba", "1a", 0, 0, 0], ["Ca", "2d", "1/3", "2/3", 0.3628], ["Sb", "2d", "1/3", "2/3", 0.7496]], "relaxed_in": "r²SCAN+rVV10", "starting_structure": "a calculated one, made by putting other elements into a structure from the Materials Project or the Crystallography Open Database and relaxing it with the learned potential PET-OMat", "slab": {"atoms": 50, "thickness_A": 22.4, "surface_cell": {"a": 8.32, "b": 10.33, "gamma": 90.0}}}, "values": {"surface_energy_J_per_m2": 0.77, "ionisation_energy_eV": 3.19, "electron_affinity_eV": 1.72, "ionisation_energy_hse06_eV": 3.28, "electron_affinity_hse06_eV": 1.55, "gap_at_face_eV": 1.47, "tensile_surface_stress_averaged_over_directions_N_per_m": -0.2, "outer_atoms_move_out_from_slab_middle_A": {"Ba": -0.35}}, "ground_state": {"method": "r²SCAN+rVV10", "program": "dft", "energy_above_hull_meV_per_atom": 0, "magnetic_order": "none"}, "run_times": {"this_property": ["The learned potential PET-OMat, first guess at the structure, which DFT may not use (5 atoms): 11 s on 4 vCPUs (AMD EPYC).", "The learned potential PET-OMat, screening and relaxations of candidate slabs, 3 runs (at most 128 atoms): from 17 s (1 face) to 3.9 min (12 faces) on 16 vCPUs (AMD EPYC), summing to 4.9 min.", "r²SCAN+rVV10 relaxation in a fixed cell, 5 runs (cell with vacuum): from 9 s (15 atoms, 16 k-points, 2 steps) to 44 s (50 atoms, 4 k-points, 4 steps) on 16 vCPUs (AMD EPYC), summing to 2.0 min.", "r²SCAN+rVV10 relaxation in a fixed cell (10 atoms, 16 k-points, cell with vacuum, 4 steps): 21 s on 4 vCPUs (AMD EPYC).", "r²SCAN+rVV10 single point, 5 runs (cell with vacuum): from 15 s (20 atoms, 16 k-points) to 28 s (50 atoms, 6 k-points) on 16 vCPUs (AMD EPYC), summing to 96 s.", "r²SCAN+rVV10 single point, 7 runs: from 6 s (5 atoms, 48 k-points) to 31 s (20 atoms, 9 k-points, cell with vacuum) on 4 vCPUs (AMD EPYC), summing to 1.7 min.", "r²SCAN+rVV10 single point with band energies, 3 runs (cell with vacuum): from 7 s (15 atoms, 16 k-points, bands at 12 k-points) to 85 s (50 atoms, 6 k-points, bands at 17 k-points) on 16 vCPUs (AMD EPYC), summing to 2.1 min.", "r²SCAN+rVV10 single point with band energies, 2 runs (5 atoms, bands at 1 k-point): 7 s (48 k-points) and 9 s (108 k-points) on 4 vCPUs (AMD EPYC).", "HSE06 single point with band energies (5 atoms, 108 k-points, bands at 2 k-points): 17 s on 16 vCPUs (AMD EPYC).", "HSE06 single point, 3 runs (cell with vacuum): from 12 s (10 atoms, 9 k-points) to 96 s (30 atoms, 4 k-points) on 16 vCPUs (AMD EPYC), summing to 2.5 min.", "Together these used 3.8 vCPU-hours.", "These runs were for 3 cuts of its faces together."]}}